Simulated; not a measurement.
{"formula": "SrCuAu4In2", "space_group": "R-3m", "property": "optical response and colour of a metal", "method": {"name": "r²SCAN", "program": "dft", "known_error": "In our tests on 21 metals, its reflectance near 633 nm missed the measured one by 4 percentage points in the median, but by 19 to 28 in copper, TiN and AuAl₂, and in an earlier test by 38 in VN."}, "notes": ["The spectrum is that of independent particles, without local fields or spin–orbit coupling. The free electrons' damping isn't calculated, but taken as 0.1 eV. The transitions between bands are smeared by 0.1 eV, and their lifetimes, which would smooth peaks and dips, are left out.", "A reflectance is a flat surface's at normal incidence, and the colour is that of its mirror reflection in daylight. They and ε are means over polarisations. The film is free-standing and has that mean ε, and the sunlight is AM1.5G. The sphere is far smaller than the wavelength, and a value for a range is a mean over photon energy.", "r²SCAN puts the filled d bands of Au too high, so any transitions from them begin too low, in a true metal by some tenths of an eV.", "The lowest plasmon is taken as the first energy at which ε₁ rises through zero with an ε₂ under 2, or under 5 if that zero is sharp. The strongest peak of energy loss can lie far higher. Over 8 eV ε₁ often grazes zero, so the plasmon can be many eV wide, and another zero could have counted. Its energy hasn't been tested against measurement."], "values": {"unscreened_plasma_energy_of_free_electrons_eV": 5.78, "least_unscreened_plasma_energy_over_polarisations_eV": 3.06, "polarisation_of_plasmon_and_onset": "across c", "lowest_plasmon_eV": 11.22, "interband_onset_eV": null, "reflectance_percent": {"450 nm": 61, "550 nm": 65, "633 nm": 73, "650 nm": 73}, "permittivity_at_633_nm": {"ε1": -11, "ε2": 20}, "interband_ε2": {"0.5 eV": 52, "0.75 eV": 23, "1 eV": 28, "1.25 eV": 24, "1.5 eV": 23, "2 eV": 18, "3 eV": 8.5, "5 eV": 4.5}, "plasmonic_quality_−ε1/ε2_at_633_nm": 0.55, "colour_CIELAB": {"L*": 85, "a*": 3, "b*": 5, "C*": 6}, "sunlight_absorbed_by_an_opaque_piece_percent": 30, "daylight_through_a_10_nm_film_percent": 25, "width_of_hyperbolic_range_eV": 0.07, "absorption_of_a_small_sphere_in_water_um2_per_um3": {"400 to 700 nm": 19, "700 to 1350 nm": 2.9}, "mean_interband_ε2_from_800_to_2500_nm": 27}, "structure": {"cell": {"a": 4.575, "c": 28.304}, "sites": [["Sr", "3a", 0, 0, 0], ["Cu", "3b", 0, 0, 0.5], ["Au", "6c", 0, 0, 0.14], ["Au", "6c", 0, 0, 0.4029], ["In", "6c", 0, 0, 0.2401]], "relaxed_in": "r²SCAN", "starting_structure": "a calculated one from the Alexandria database"}, "ground_state": {"method": "r²SCAN", "program": "dft", "energy_above_hull_meV_per_atom": 81, "magnetic_order": "none"}, "notes_on_the_results": {"notes": ["The free electrons' plasma energy is 5.78 eV (6.7 across c and 3.1 along c). The plasmon is given for light polarised across c, where the crystal conducts best. That polarisation's ε₁ first rises through zero at 7.87 eV, but with an ε₂ of 2.5 that is too damped to count as a plasmon. With such a loss a zero counts only if its width is under a fifth of its energy, and this one's width is more than that energy. The lowest zero that is sharp, or has little loss, is the plasmon at 11.22 eV.", "For light polarised across c, the ε₂ of the transitions between bands is already over 1 at 0.3 eV, the lowest energy that is looked at, so no onset is given. A clear window, in which it stays under 1 just above the plasmon, is looked for only where the plasmon lies under 5 eV.", "At 633 nm, by axis, ε is −15 + 9.8i across c and −3.3 + 40i along c. Depending on the polarisation, it reflects 77% across c and 65% along c, a contrast of 11 points by the unrounded values.", "The absorption of a small sphere of it in water has no strong, clear peak between 0.5 and 5 eV, but rises to 95 μm² per μm³ by 5 eV. The sphere's plasmon needs ε₁ near −3.5 and a small ε₂.", "From 0.78 eV to 0.85 eV the crystal is hyperbolic: ε₁ is negative for one polarisation and positive for another, and in both larger in size than ε₂. The loss matters least at 0.80 eV, where ε is −68 + 37i across c and 18 + 17i along c. Its lower end is set by the positive ε₁, and just beyond it ε is 16 + 16i along c. Its upper end is set by the positive ε₁, and just beyond it ε is 20 + 20i along c."]}, "run_times": {"this_property": ["r²SCAN single point with independent-particle optics (8 atoms, 432 k-points, 122 bands, k·p interpolation between the k-points): 89 s on 4 vCPUs (AMD EPYC)."]}}